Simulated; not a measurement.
{"step": "CHCHCHCCCHO* → CHCHCHCCCO* + H*", "face": "Ru(10-11)", "about": "Part of a network of reactions for the thermal atomic layer deposition of Ru on itself. The slab was cut from the crystal at rev-vdW-DF2's lattice (a = 2.711, c = 4.276 Å), and is 6.5 Å thick, with its lowest 50% of atoms held. In rev-vdW-DF2 its surface energy is 10% above that of the lowest face that was tried, (0001). In rev-vdW-DF2's tests of this slab with Cl, CO and an adatom, a finer k-mesh than the energies' moved an energy of adsorption by up to 0.02 eV (1.0%), a wider cell (where the site was the same) by 0.008 eV (0.4%), and more held layers by 0.09 eV (4.8%), where the percentages are of those energies' mean size.", "method": "Plane-wave PAW DFT in our DFT code. rev-vdW-DF2 made the structures and vibrations, from starts that learned potentials proposed, and r²SCAN+rVV10, optB88-vdW and RPBE are single points on those structures. optB88-vdW is close kin to rev-vdW-DF2, so their agreement shows little, and RPBE has no dispersion, so it binds large fragments too weakly. A star marks what is adsorbed. Each fragment is alone in its cell on a clean face, where a film that grows is crowded and rough. Energies are electronic, with no zero-point energy unless they say so. The slab is Ru56, with its lowest 28 atoms held, in a cell of 0.93 nm² by 22.5 Å, with a dipole correction. Its k-mesh is 2×2 shifted for structures and 3×3 for energies, which are extrapolated from a Gaussian smearing of 0.2 eV. Each energy had a search for lower electronic states. rev-vdW-DF2's also tested for a magnet, and the other methods have spin only where it found one. Wavenumbers are with the slab held still, so by the reduced mass the stretch of a bond to one of its atoms is too low, by up to about half where that atom is much the lighter. Reactants and products are each at their lowest found, and apart, from runs that aren't among those timed here. Atoms count as bonded within 1.22 times the sum of their covalent radii plus 0.1 Å, and hollows of different stacking aren't told apart.", "search": "The learned potential PET-MAD began 18 scans and 40 guesses with the bonds half made, and refined the lowest, which it also tried at 24 other places. Another learned potential climbed from 32 copies of the lowest tops. DFT tried 3 of the lowest paths, and a lower one may exist. Moves between sites and conformers are taken to be faster than the step. One calculator jumped between all these structures, which is the likely cause of any warning on its trajectory's energy.", "known_errors": ["Against 15 barriers of small molecules on Ru, Rh, Ir and NiAl, derived from measurements (three are those of functionals that match molecular beams, one of them RPBE), the mean absolute error was 0.41 eV (46% of the mean size) in rev-vdW-DF2, 0.50 (55%) in r²SCAN+rVV10, 0.35 (39%) in optB88-vdW and 0.16 (18%) in RPBE. On average rev-vdW-DF2 put the 7 from the gas 0.56 eV (77%) too low, the 5 splittings on the surface 0.29 eV (31%) too low and the 3 recombinations 0.28 eV (22%) too high. In rev-vdW-DF2, 29 differences between them of over 0.2 eV (0.87 on average) were 58% off, and 86% had the right sign. So rev-vdW-DF2 missed our pass mark (0.2 eV and 25%, with differences under 50% off and 85% right in sign). RPBE met it. Trends between faces are barely tested. No measured case had a halogen, a precursor or a large ligand, or was on Mo or a silicide.", "A random 162 steps were searched again on PET-MAD alone, about three times as hard and from another seed. In rev-vdW-DF2 its top was over 0.1 eV lower (about 14% of a typical barrier) in 24, and that much higher in 11. Only 10 of the lower ones were converged saddles that lead to the products, and those were at most 0.5 eV lower.", "As a test of the program alone, VASP made r²SCAN+rVV10 single points on the same structures for 1099 steps of smaller fragments without spin. Its barriers differed from our DFT code's by a mean 0.004 eV (0.6% of their mean size), and by at most 0.03."], "outcome": "The top is a saddle that was converged on DFT's forces, with a negative curvature along its mode. DFT relaxations from its two sides gave the structures before and after it. Those could stop at 0.05 eV/Å, so either may be a shelf and no true minimum.", "top_above_the_reactants_eV": {"rev-vdW-DF2": 1.03, "r²SCAN+rVV10": 1.08, "optB88-vdW": 1.11, "RPBE": 0.9, "range": "0.21 eV, 20% of their mean size (0.08 eV without RPBE)"}, "reaction_energy_eV": {"rev-vdW-DF2": 0.13, "r²SCAN+rVV10": 0.01, "optB88-vdW": 0.29, "RPBE": 0.17, "range": "0.28 eV, 187% of their mean size (0.28 eV without RPBE)", "signs": "too near zero to tell"}, "rates": {"about": "By transition-state theory, at kT/h over the highest in free energy of the top and the two sides, with no tunnelling, diffusion or count of equivalent paths. Where two fragments meet, a constant is per site, and is to be multiplied by both coverages. The adsorbate's atoms vibrate harmonically on a rigid slab, with imaginary modes and those under 50 cm⁻¹ raised to that, which understates the entropy of what is loosely bound.", "°C": [200, 300, 400], "forward": {"rev-vdW-DF2_zero_point_change_to_the_top_eV": -0.17, "rev-vdW-DF2_prefactor_over_the_top_at_300_°C_per_s": "2.7e+13", "log10_rate_constant_per_s": {"rev-vdW-DF2": [4.1, 5.8, 7.0], "r²SCAN+rVV10": [3.6, 5.4, 6.7], "optB88-vdW": [3.3, 5.2, 6.5], "RPBE": [5.5, 7.0, 8.0], "range": [2.2, 1.8, 1.5], "range_without_RPBE": [0.8, 0.6, 0.5]}}, "backward": {"rev-vdW-DF2_zero_point_change_to_the_top_eV": 0.0, "rev-vdW-DF2_prefactor_over_the_top_at_300_°C_per_s": "9.5e+12", "log10_rate_constant_per_s": {"rev-vdW-DF2": [3.4, 5.1, 6.3], "r²SCAN+rVV10": [1.6, 3.6, 5.0], "optB88-vdW": [4.2, 5.8, 6.9], "RPBE": [5.2, 6.6, 7.6], "range": [3.6, 3.0, 2.6], "range_without_RPBE": [2.6, 2.2, 1.9]}}}, "in_rev-vdW-DF2": {"apart": {"CHCHCHCCCHO*": "C to 3 Ru; C to 1 Ru (×2); C to 2 Ru (×2); O to 1 Ru", "CHCHCHCCCO*": "C to 3 Ru (×2); C to 1 Ru (×2); C to 2 Ru (×2); O to 1 Ru", "H*": "H to 3 Ru"}, "along_the_path": {"before": {"eV_against_the_top_on_the_structures_mesh": -0.2, "parting_C9–H10_Å": 1.18, "bonded": "C to 3 Ru; C to 1 Ru (×2); C to 2 Ru (×2)"}, "top": {"eV_against_the_top_on_the_structures_mesh": 0.0, "parting_C9–H10_Å": 1.46, "bonded": "C to 3 Ru; C to 1 Ru (×3); C to 2 Ru (×2); H to 1 Ru"}, "after": {"eV_against_the_top_on_the_structures_mesh": -0.67, "parting_C9–H10_Å": 2.56, "bonded": "C to 3 Ru; C to 1 Ru (×2); C to 2 Ru (×3); H to 2 Ru"}}, "at_the_top": {"bonds_to_the_slab_Å": {"C1–Ru(s)": [2.06, 2.14, 2.26], "C3–Ru(s)": [2.35], "C5–Ru(s)": [2.24], "C7–Ru(s)": [2.09, 2.14], "C8–Ru(s)": [2.07, 2.13], "C9–Ru(s)": [2.4], "H10–Ru(s)": [1.72]}, "own_bonds_Å": {"C1–C3": 1.44, "C3–C5": 1.46, "C5–C7": 1.43, "C7–C8": 1.43, "C8–C9": 1.45, "C9–O11": 1.21}, "bader_charge_e": -1.15, "bader_charges_e": {"C1": -0.41, "C3": -0.06, "C5": -0.07, "C7": -0.26, "C8": -0.26, "C9": 0.87, "O11": -1.06}, "work_function_eV": {"clean": 5.2, "with_it": 5.15}, "d_band_centre_of_the_bonded_atoms_when_clean_eV": -1.38, "largest_move_of_a_slab_atom_Å": 0.13, "wavenumbers_cm-1": "568i 58 128 192 220 273 305 332 375 420 433 467 485 527 601 656 711 752 787 824 853 945 1013 1067 1140 1255 1323 1404 1621 1676 2605 3040 3057", "structure_Å": "C1 0.00 0.00 1.36; H2 -0.66 0.81 1.80; C3 0.02 -1.26 2.04; H4 -0.80 -1.58 2.70; C5 1.32 -1.91 2.15; H6 1.50 -2.67 2.92; C7 2.36 -1.25 1.43; C8 3.78 -1.21 1.27; C9 4.99 -1.54 2.00; H10 6.00 -0.57 1.61; O11 5.24 -2.06 3.06; Ru(s) -0.66 1.46 -0.23; Ru(s) -0.66 -1.30 -0.21; Ru(s) 1.61 0.16 0.08; Ru(s) 1.59 -2.70 0.07; Ru(s) 4.22 -2.62 -0.27; Ru(s) 4.21 0.08 -0.29; Ru(s) 6.45 -1.30 0.11"}}, "run_times": ["a search for a fragment's poses with the learned potential PET-MAD (67 atoms): 477 s on 16 vCPUs (AMD EPYC).", "a search for a step's saddles with the learned potential PET-MAD (67 atoms): 767 s on 16 vCPUs (AMD EPYC).", "rev-vdW-DF2 search for a saddle and its ends in our DFT code, with the learned potential PET-MAD choosing the steps (67 atoms): 565 s on 16 vCPUs (Intel Xeon).", "rev-vdW-DF2 relaxation of a slab in our DFT code (56 atoms): 27 s on 16 vCPUs (AMD EPYC).", "rev-vdW-DF2 single point on a slab in our DFT code, with a search for lower electronic states, 3 runs (56 to 67 atoms): 19 to 218 s each on 16 vCPUs (AMD EPYC).", "r²SCAN+rVV10 single point on a slab in our DFT code, with a search for lower electronic states, 2 runs (56 to 67 atoms): 134 to 168 s each on 16 vCPUs (AMD EPYC).", "optB88-vdW single point on a slab in our DFT code, with a search for lower electronic states, 2 runs (56 to 67 atoms): 45 to 68 s each on 16 vCPUs (AMD EPYC, Intel Xeon).", "RPBE single point on a slab in our DFT code, with a search for lower electronic states, 2 runs (56 to 67 atoms): 57 to 65 s each on 16 vCPUs (AMD EPYC, Intel Xeon).", "searches for saddles and their ends with a learned potential, and not DFT (67 atoms): 28 s on one shared H100.", "rev-vdW-DF2 force constants of an adsorbate by finite differences in our DFT code, 2 runs (67 atoms): 452 to 833 s each on 16 vCPUs (Intel Xeon)."]}